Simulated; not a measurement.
{"formula": "CuV3O8", "space_group": "Cm", "property": "orbital make-up of the electronic states", "method": {"name": "r²SCAN, with Löwdin's projections of the states", "program": "our DFT code", "known_error": "In our tests on 61 crystals, our DFT code and VASP agreed within 0.05 eV on a centre and 1 point on a share nine times in ten, but another choice of orbitals often changes a share by 10 to 60% of itself, and typically moves a centre by 0.1 eV, or by 0.3 for an early metal's d and 0.7 for a metal's p."}, "notes": ["Our DFT code projects the states on free atoms' orbitals, made orthogonal by Löwdin's method, and our own script averages over energy, so counts and shares are approximate.", "A shell's centre is the mean energy of the middle 80% of its filled states, over all its element's atoms, and its marks are the means around their 10% and 90% points. Its count includes its share of the bonds, so a formally empty shell has one too.", "What a shell has below the lowest energy that is counted, as in the 2s bands of N, O and F, is left out, so its count can be short.", "Energies are from the Fermi level, and states are counted down to −12 eV. A shell may have gaps between its marks, so its centre is a mean and needn't be a level. Weight in a distant band can pull a mark far out, and the centre too.", "Densities of states are of both spins, and are converged to about 5%, except beside narrow peaks and in dips. Those at the Fermi level are averaged over about 0.1 eV, so beside a steep edge they take in its tail.", "The rest of the states lies in shells that aren't named, such as most elements' outer s, or in no orbital, as between the atoms. Most metals' empty p shells aren't projected on, so their neighbours' counts and shares take in part of that weight.", "The remaining notes are on the crystal's structure and ground state.", "r²SCAN binds monovalent Cu in oxides too weakly against divalent Cu and the metal, by about 0.1 eV for each Cu atom in our test against measurement. So it makes Cu₂O unstable against CuO and Cu, though the real one is stable.", "Without a U, r²SCAN can turn an insulating oxide or halide with moments into a metal.", "r²SCAN can give a metal moments that are too large, or that the real one lacks, and can choose the wrong order."], "caution": "The crystal's structure or ground state is in some doubt; see the notes after the results.", "structure": {"cell": {"a": 12.062, "b": 3.422, "c": 7.543, "beta": 108.13}, "sites": [["Cu", "2a", 0, 0, 0], ["V", "2a", 0.0827, 0, 0.5011], ["V", "2a", 0.2924, 0, 0.0593], ["V", "2a", 0.3893, 0, 0.6026], ["O", "2a", 0.0568, 0, 0.2787], ["O", "2a", 0.1499, 0, 0.9669], ["O", "2a", 0.2465, 0, 0.5872], ["O", "2a", 0.3238, 0, 0.2843], ["O", "2a", 0.4512, 0, 0.8341], ["O", "2a", 0.575, 0, 0.5771], ["O", "2a", 0.8383, 0, 1.0063], ["O", "2a", 0.9255, 0, 0.5484]], "relaxed_in": "r²SCAN", "starting_structure": "a calculated one from the Materials Project"}, "values": {"filled_shells": {"Cu 3d": {"electrons_per_atom": 9.4, "centre_eV": -2.05, "lower_mark_eV": -5.1, "upper_mark_eV": -1.0}, "V 3d": {"electrons_per_atom": 2.9, "centre_eV": -5.23, "lower_mark_eV": -6.9, "upper_mark_eV": -2.0}, "O 2p": {"electrons_per_atom": 4.8, "centre_eV": -4.67, "lower_mark_eV": -6.6, "upper_mark_eV": -2.6}}, "states_at_the_fermi_level_per_eV_per_atom": 0.36, "mean_states_per_eV_per_atom_in_ranges_from_the_fermi_level": {"−1.5 to 0 eV": 0.23, "−0.3 to 0 eV": 0.24, "0 to 0.3 eV": 0.18, "0 to 1.5 eV": 0.39}, "shares_at_the_fermi_level_percent": {"Cu 3d": 47, "V 3d": 29, "O 2p": 18, "the rest": 6}, "states_at_the_fermi_level_per_eV_per_atom_of_its_element": {"Cu 3d": 2.06, "V 3d": 0.42, "O 2p": 0.096}}, "ground_state": {"method": "r²SCAN", "program": "our DFT code", "energy_above_hull_meV_per_atom": 53, "magnetic_order": "ferrimagnetic", "kind_of_order_is_decided_in_this_method": false}, "notes_on_the_results": {"notes": ["Within 1.5 eV of the Fermi level the density of states, per eV and atom and averaged over about 0.1 eV, is highest (0.78) at the lower end of that range. Within 1.5 eV of the Fermi level it is lowest (0.017) at −0.55 eV.", "The remaining notes are on the crystal's structure and ground state.", "The crystal's relaxation moved far from the starting structure.", "Another structure of this formula, one from OQMD in space group C2/m, lies 13 meV per atom below the crystal.", "The magnetic order is undecided, since the lowest states are too close to rank with confidence."]}, "run_times": {"this_property": ["Our DFT code, r²SCAN single point with density of states (12 atoms, 605 k-points, 3,600-point k-mesh for the density of states, spin-polarised): 3.7 min on 16 vCPUs (AMD EPYC)."]}}